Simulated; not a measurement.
{"fragment": "Ni(CH3N(CH2)CH2CH2N(CH3)CH3)Cl2", "formula": "NiC6H15N2Cl2", "face": "NiSi(111)", "about": "Part of a network of reactions for the thermal atomic layer deposition of NiSi on itself. The slab was cut from the crystal at rev-vdW-DF2's lattice (a = 5.156, b = 3.364, c = 5.600 Å), and is 8.2 Å thick, with its lowest 57% of atoms held and Ni and Si outermost. In rev-vdW-DF2 it had the lowest surface energy, by only 1 to 3%, of 39 endings of 9 low-index faces that aren't polar, each in its smallest cell, at chemical potentials midway between those of the film's equilibria with its two neighbouring solids. In rev-vdW-DF2's tests of this slab with Cl, CO and an adatom, a finer k-mesh than the energies' moved an energy of adsorption by up to 0.01 eV (0.8%), a wider cell (where the site was the same) by 0.009 eV (0.7%), and more held layers by 0.03 eV (2.3%), where the percentages are of those energies' mean size.", "method": "Plane-wave PAW DFT. rev-vdW-DF2 made the structures and vibrations, from starts that learned potentials proposed, and r²SCAN+rVV10, optB88-vdW and RPBE are single points on those structures. optB88-vdW is close kin to rev-vdW-DF2, so their agreement shows little, and RPBE has no dispersion, so it binds large fragments too weakly. A star marks what is adsorbed. Each fragment is alone in its cell on a clean face, where a film that grows is crowded and rough. Energies are electronic, with no zero-point energy unless they say so. The slab is Ni56Si64, with its lowest 68 atoms held, in a cell of 1.54 nm² by 27.5 Å, with a dipole correction. Its k-mesh is 2×2 shifted for structures and 3×3 shifted for energies, which are extrapolated from a Gaussian smearing of 0.2 eV. Each energy had a search for lower electronic states. rev-vdW-DF2's also tested for a magnet, and the other methods have spin only where it found one. Free molecules and solids were relaxed in rev-vdW-DF2 too, in cells and meshes of their own, and each method has one cutoff for them and the slab. Atoms count as bonded within 1.22 times the sum of their covalent radii plus 0.1 Å, and hollows of different stacking aren't told apart. Wavenumbers are with the slab held still, so by the reduced mass the stretch of a bond to one of its atoms is too low, by up to about half where that atom is much the lighter.", "search": "The learned potential PET-MAD relaxed 112 starts, which were made by docking it at random sites. It then tried 96 changes to the lowest. Another learned potential relaxed 144 more starts. DFT relaxed 3 of the proposed structures. Its state came from none of those searches' starts, but from a second search or a saddle's descent.", "known_errors": ["Against 9 binding energies of H, O and small molecules on Ru, Rh and Ir, derived from measurements, the mean absolute error was 0.33 eV (29% of the mean size) in rev-vdW-DF2, 0.49 (43%) in r²SCAN+rVV10, 0.33 (29%) in optB88-vdW and 0.29 (25%) in RPBE. In rev-vdW-DF2, all of them were too strong. RPBE's error is mostly that of NH₃ and two alkanes, which it binds too weakly or not at all. In rev-vdW-DF2, 7 differences between them of over 0.2 eV (0.61 on average) were 25% off, and 100% had the right sign. So rev-vdW-DF2 missed our pass mark (0.2 eV and 25%, with differences under 50% off and 85% right in sign). Trends between faces are barely tested. No measured case had a halogen, a precursor or a large ligand, or was on Mo or a compound.", "In all 26 whole reactions that were checked against tabulated enthalpies (of metal halides, carbonyls and RuO₄), all four methods put the way from the gaseous precursor to the film too far uphill, by a mean 1.6 to 1.9 eV a molecule (47% to 57% of the mean size). Their spread doesn't show this error, and how it's shared among the steps is unknown.", "A random 75 early fragments were searched again, about three times as hard and from another seed. In rev-vdW-DF2 that found a state over 0.1 eV lower (3% of a mean formation energy) in 6 of them, by at most 0.8 eV. The larger ones among them had had about 50 to 65 starts on PET-MAD, where later ones have 112."], "first_starts_that_became_something_else_on_PET-MAD": {"Ni(CH3N(CH2)CH2CH2N(CH3)CH3)Cl* + Cl*": 45, "Ni(CH3N(CH2)CH2CH2N(CH3)CH3)* + 2 Cl*": 36}, "formation_energy_eV": {"reaction": "Ni(solid) + 6 CH4(g) + 2 NH3(g) + 2 HCl(g) → Ni(CH3N(CH2)CH2CH2N(CH3)CH3)Cl2* + 8.5 H2(g)", "rev-vdW-DF2": 1.8, "r²SCAN+rVV10": 2.08, "optB88-vdW": 1.54, "RPBE": 5.6, "range": "4.06 eV, 147% of their mean size (0.54 eV without RPBE)", "signs": "agree"}, "in_rev-vdW-DF2": {"bonded": "Ni to 1 Ni and 3 Si; C to 1 Si; Cl to 1 Ni; Cl to 1 Si", "bonds_to_the_slab_Å": {"Ni1–Si(s)": [2.21, 2.32, 2.52], "Ni1–Ni(s)": [2.66], "C2–Si(s)": [1.93], "Cl25–Ni(s)": [2.29], "Cl26–Si(s)": [2.19]}, "own_bonds_Å": {"C2–N5": 1.46, "N5–C6": 1.46, "N5–C10": 1.46, "C10–C13": 1.53, "Ni1–N16": 2.14, "C13–N16": 1.5, "N16–C17": 1.49, "N16–C21": 1.49, "Ni1–Cl25": 2.53, "Ni1–Cl26": 2.48}, "bader_charge_e": -1.59, "bader_charges_e": {"Ni1": 0.11, "C2": -0.32, "N5": -0.94, "C6": 0.32, "C10": 0.34, "C13": 0.28, "N16": -0.91, "C17": 0.29, "C21": 0.28, "Cl25": -0.55, "Cl26": -0.69}, "work_function_eV": {"clean": 4.92, "with_it": 4.12}, "d_band_centre_of_the_bonded_atoms_when_clean_eV": -2.01, "largest_move_of_a_slab_atom_Å": 0.28, "poses_and_their_eV_above_it_on_the_structures_mesh": [["Ni to 1 Ni and 3 Si; C to 1 Si; Cl to 1 Ni; Cl to 1 Si", 0.0], ["Ni to 1 Ni and 2 Si; C to 1 Si; Cl to 1 Si (×2)", 0.55]], "structure_Å": "Ni1 0.00 0.00 1.22; C2 -3.79 -2.65 1.85; H3 -4.26 -1.66 1.80; H4 -4.47 -3.30 2.45; N5 -2.46 -2.55 2.43; C6 -2.00 -3.86 2.89; H7 -0.96 -3.79 3.23; H8 -2.64 -4.25 3.71; H9 -2.03 -4.58 2.05; C10 -2.40 -1.59 3.54; H11 -1.49 -1.81 4.11; H12 -3.25 -1.76 4.23; C13 -2.42 -0.12 3.14; H14 -2.96 0.44 3.92; H15 -2.98 0.03 2.20; N16 -1.09 0.57 2.97; C17 -0.26 0.35 4.18; H18 0.58 1.06 4.17; H19 0.16 -0.66 4.20; H20 -0.86 0.53 5.09; C21 -1.39 2.02 2.93; H22 -0.47 2.58 2.73; H23 -1.82 2.35 3.89; H24 -2.11 2.23 2.13; Cl25 0.94 -2.13 2.21; Cl26 2.16 0.91 2.02; Si(s) -0.58 1.72 -0.23; Si(s) -1.19 -1.18 -0.22; Ni(s) 0.96 -2.10 -0.09; Si(s) 2.22 -0.02 0.03; Si(s) -3.67 -3.25 0.02"}, "doubts": ["Some of these results are doubtful; see the notes after them."], "notes_on_the_results": {"doubts": ["In DFT 1 of its 3 starts didn't stay whole, and the lowest of those became NiCl2* + CH3N(CH2)CH2CH2N(CH3)CH3*, so this minimum may be a high and short-lived one, whose energy is no guide to how strongly the face binds it."]}, "run_times": ["a search for a fragment's poses with the learned potential PET-MAD (146 atoms): 1,744 s on 16 vCPUs (AMD EPYC).", "relaxations with a learned potential, and not DFT (146 atoms): 37 s on one shared H100.", "rev-vdW-DF2 relaxation of a slab, 4 runs (120 to 146 atoms): 55 to 852 s each on 16 vCPUs (AMD EPYC, Intel Xeon).", "rev-vdW-DF2 single point on a slab, with a search for lower electronic states, 3 runs (120 to 146 atoms): 36 to 674 s each on 16 vCPUs (AMD EPYC).", "r²SCAN+rVV10 single point on a slab, with a search for lower electronic states, 2 runs (120 to 146 atoms): 214 to 260 s each on 16 vCPUs (AMD EPYC).", "optB88-vdW single point on a slab, with a search for lower electronic states, 2 runs (120 to 146 atoms): 69 to 156 s each on 16 vCPUs (AMD EPYC, Intel Xeon).", "RPBE single point on a slab, with a search for lower electronic states, 2 runs (120 to 146 atoms): 54 to 158 s each on 16 vCPUs (AMD EPYC, Intel Xeon).", "rev-vdW-DF2 force constants of an adsorbate by finite differences in the DFT code, 5 runs (146 atoms): 877 to 3,709 s each on 16 vCPUs (AMD EPYC, Intel Xeon)."]}